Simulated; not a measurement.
{"formula": "Li3SnSiO4(BO3)", "space_group": "P2_1/m", "property": "Bader charges", "method": {"name": "r²SCAN, with Bader's analysis of the density", "program": "our DFT code", "known_error": "In our tests on over 100 crystals, our DFT code's and VASP's mean charges of an element differed by 0.01 e in the median, and by about 0.3 e at most, in perchlorates, where our DFT code's match a calculation with all the electrons."}, "notes": ["Sites are numbered by element in the order of the structure's list, and are given only where an element's atoms differ by 0.05 e or more.", "A Bader charge is not an oxidation state: in a salt it's usually smaller, and in an alloy it also counts how the atoms share the space.", "Our own script averages the atoms' charges, and gives any maximum of the density on a bond between two like atoms of a non-metal or metalloid to those atoms.", "The values leave out spin–orbit coupling.", "The remaining notes are on the crystal's structure and ground state.", "The gap in r²SCAN is typically 20 to 30% too narrow, by our tests."], "structure": {"cell": {"a": 5.112, "b": 6.495, "c": 8.403, "beta": 96.23}, "sites": [["Li", "2e", 0.2184, 0.25, 0.0993], ["Li", "4f", 0.2736, 0.5162, 0.7515], ["Sn", "2e", 0.7925, 0.25, 0.68], ["Si", "2e", 0.2625, 0.25, 0.4197], ["B", "2e", 0.6839, 0.25, 0.9678], ["O", "2e", 0.1434, 0.25, 0.5896], ["O", "2e", 0.4977, 0.25, 0.8306], ["O", "2e", 0.5836, 0.25, 0.4588], ["O", "2e", 0.6097, 0.25, 0.1162], ["O", "2e", 0.9407, 0.25, 0.9272], ["O", "4f", 0.1622, 0.0597, 0.3027]], "relaxed_in": "r²SCAN", "starting_structure": "a calculated one from the Alexandria database"}, "values": {"mean_charges_e": {"Li": 0.91, "Sn": 2.62, "Si": 3.32, "B": 2.4, "O": -1.58}, "charges_of_unlike_sites_e": {"O1": -1.59, "O2": -1.54, "O3": -1.56, "O4": -1.68, "O5": -1.56, "O6": -1.58}, "mean_basin_volumes_Å3": {"Li": 3.5, "Sn": 9.9, "Si": 2.8, "B": 1.7, "O": 16.3}}, "ground_state": {"method": "r²SCAN", "program": "our DFT code", "energy_above_hull_meV_per_atom": 69, "magnetic_order": "none"}, "run_times": {"this_property": ["Our DFT code, r²SCAN single point with Bader charges (26 atoms, 144 k-points): 20 s on 16 vCPUs (Intel Xeon)."]}}